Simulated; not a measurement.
{"formula": "NaBaFeH6", "space_group": "F-43m", "property": "refractive index and optical absorption", "method": {"name": "r²SCAN by independent particles, moved to HSE06's gap, without excitons, local fields, phonons or spin–orbit coupling", "program": "dft", "known_error": "We have no test on magnets, and in our tests on 54 other crystals with direct gaps over 1.2 eV, it missed the refractive index measured below the gap by 3% on average."}, "notes": ["HSE06 can open a false gap in a magnetic chalcogenide, pnictide or intermetallic compound of V, Cr, Fe, Co or Ni that is really a metal, or make a real gap far too wide: in one of our tests three times the measured one.", "The onsets share the error of HSE06's gap. In our tests on 44 magnetic insulators of 3d metals, HSE06 missed the measured gap, mostly an edge of absorption, by 0.7 eV on average, and was usually too wide.", "The remaining notes are on the crystal's structure and ground state.", "r²SCAN can choose the wrong magnetic order, or give one to a crystal that really has none.", "r²SCAN puts the magnetic metals Cr, Fe and Co too low in energy beside many of their compounds, so this crystal's energy above the hull may be too high."], "caution": "Some of these results are doubtful; see the notes after them.", "values": {"refractive_index_at_long_wavelengths": 1.8, "electronic_permittivity": 3.26, "refractive_index_at_589_nm": 1.84, "abbe_number": 30, "onset_of_direct_absorption_at_1_per_μm_eV": 3.42, "onset_above_band_gap_eV": 0.29, "onset_of_direct_absorption_at_10_per_μm_eV": 5.57, "direct_absorption_at_589_nm_per_μm": 0, "efficiency_of_an_ideal_solar_cell_0.5_μm_thick_by_direct_absorption_percent": 1.5}, "structure": {"cell": {"a": 7.645}, "sites": [["Na", "4a", 0, 0, 0], ["Ba", "4b", 0.5, 0.5, 0.5], ["Fe", "4c", 0.25, 0.25, 0.25], ["H", "24g", 0.0414, 0.25, 0.25]], "relaxed_in": "r²SCAN", "starting_structure": "a calculated one, made by putting other elements into a structure from the Materials Project or the Crystallography Open Database and relaxing it with the learned potential PET-OMat"}, "ground_state": {"method": "r²SCAN", "program": "dft", "energy_above_hull_meV_per_atom": 31, "magnetic_order": "ferromagnetic", "kind_of_order_is_decided_in_this_method": false}, "notes_on_the_results": {"notes": ["Every transition is moved up by 2.22 eV, which makes the least direct gap 3.18 eV, as in HSE06. The band gap in HSE06 is 3.13 eV, and without phonons nothing is absorbed between the two.", "The transition across r²SCAN's least direct gap, at X, is forbidden or nearly so: its Kane energy 2|p|²/m is under 0.01 eV. The first transition at that point whose mean Kane energy is 1 eV or more lies 2.14 eV higher.", "Some polarisation reaches 1 per μm at 3.37 eV, and at 3.46 eV all of them do, a spread of 0.09 eV.", "Up to 10 eV, the mean ε₂, smoothed by 0.1 eV, has peaks of 0.21 at 3.6 eV, 6.2 at 7.4 eV and 5.9 at 9.4 eV.", "Sunlight (AM1.5G) offers 1.2 mA/cm² above the band gap of 3.13 eV, of which a film 500 nm thick on a mirror, with no reflection at its front, absorbs 0.6 by direct transitions. With only the radiative loss of a perfect absorber with that gap, a film's efficiency would be 1.5%. That is as uncertain as the absorption near the edge.", "The shift exceeds the gap that it corrects, so the strength of the absorption near the edge is uncertain. Where that absorption is strong, the index is uncertain too, even at long wavelengths. In a magnet one shift for all transitions is crude, and those within an ion's own shell, which colour many such crystals, are missing. Its magnetic order, with its orbitals, has less symmetry than the given structure, and so adds to any difference between polarisations. Domains, or warmth, would average that part out.", "The order of its spins splits polarisations that the given structure makes alike, so the spread of the onsets is unsure, and the birefringence may owe something to that order.", "The remaining notes are on the crystal's structure and ground state.", "The magnetic order is undecided, since the lowest states are too close to rank with confidence.", "The gap depends on the order: in r²SCAN and on the same k-points, another state, with opposed spins and no net moment, has a gap that is 0.17 eV wider.", "A distortion to a lower symmetry strains the crystal by up to 1.8% and shifts atoms by up to 0.03 Å, which is averaged out in the structure that is given.", "Without a U, the gap in r²SCAN of a compound with moments on an open d shell can be several times too narrow."]}, "run_times": {"this_property": ["HSE06 single point with band energies (9 atoms, 75 k-points, bands at 5 k-points, spin-polarised): 10 s on 16 vCPUs (AMD EPYC).", "r²SCAN single point with independent-particle optics (9 atoms, 7×7×7 k-mesh, 57 bands, k·p interpolation between the k-points, spin-polarised): 1.9 min on 4 vCPUs (Intel Xeon).", "r²SCAN single point with independent-particle optics (9 atoms, 7×7×7 k-mesh, 1 k-point for the optics, 22 empty bands, spin-polarised): 61 s on 4 vCPUs (Intel Xeon).", "Together these used 14 vCPU-minutes."]}}